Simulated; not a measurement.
{"step": "Ni(iPr-dad)2* → Ni(CH3CH(CH3)NCHCHNC(CH3)CH3)(iPr-dad)* + H*", "covered_by": "iPr-dad*, 1 in the cell, or 0.6 a nm²", "abbreviations": {"iPr-dad": "1,4-diisopropyl-1,4-diazabutadiene, C8H16N2"}, "face": "NiAl(110)", "about": "Part of a network of reactions for the thermal atomic layer deposition of NiAl on itself. The slab was cut from the crystal at rev-vdW-DF2's lattice (a = 2.881 Å), and is 6.2 Å thick, with its lowest 50% of atoms held and Al and Ni outermost. In rev-vdW-DF2 it had the lowest surface energy of 8 endings of 5 low-index faces that aren't polar, each in its smallest cell, at chemical potentials midway between those of the film's equilibria with its two neighbouring solids. In rev-vdW-DF2's tests of this slab with Cl, CO and an adatom, a finer k-mesh than the energies' moved an energy of adsorption by up to 0.02 eV (1.2%), a wider cell (where the site was the same) by 0.01 eV (1.1%), and more held layers by 0.04 eV (2.9%), where the percentages are of those energies' mean size.", "method": "Plane-wave PAW DFT in our DFT code. rev-vdW-DF2 made the structures and vibrations, from starts that learned potentials proposed, and r²SCAN+rVV10, optB88-vdW and RPBE are single points on those structures. optB88-vdW is close kin to rev-vdW-DF2, so their agreement shows little. RPBE has no dispersion, so it binds large fragments too weakly, to the slab and to each other. A star marks what is adsorbed. Energies are electronic, with no zero-point energy unless they say so. PET-MAD ran with D3 dispersion. The slab is Al56Ni56, with its lowest 56 atoms held, in a cell of 1.64 nm² by 27.5 Å, with a dipole correction. Its k-mesh is 2×2 shifted for structures and 3×3 for energies, which are extrapolated from a Gaussian smearing of 0.2 eV. Each energy had a search for lower electronic states. rev-vdW-DF2's also tested for a magnet, and the other methods have spin only where it found one. In a bond or a structure the slab's atoms are marked (s) and the layer's (l), and z is from the slab's highest atom under the layer alone. Atoms count as bonded within 1.22 times the sum of their covalent radii plus 0.1 Å, and hollows of different stacking aren't told apart. Wavenumbers are with the slab held still, so by the reduced mass the stretch of a bond to one of its atoms is too low, by up to about half where that atom is much the lighter. The layer is held still too, so the stretch of a heavy atom's bond to one of its light atoms can be several times too low. The layer's copies are spectators, and whatever the equation names is added to them. Every structure has that same count, which stay whole on the slab but are arranged anew, and its energy is taken against the layer alone, as its own search arranged it, which needn't be the lowest way. What is added can squeeze the spectators into the rest of a small cell, which can cost more than on a wide face at this coverage. Only a metal atom that is added, bare or in a complex, may bond to spectators, and not if one of its ligands is their like. Any other bond to one counts as another species, and so as another step. Whether such a layer would form, or last at a process's temperature, isn't tested here. Each reactant and product is at its lowest found, in a cell of its own with the whole layer. But Ni(iPr-dad)2* was sought by landing the free molecule, so a lower form may lie behind a barrier. A path may pass through such a form, and the values still count from the given one.", "the_layer_alone_in_rev-vdW-DF2": {"copies_by_their_bonds": {"C to 1 Ni; N to 1 Al; N to 1 Al and 1 Ni": 1}}, "search": "The learned potential PET-MAD began 18 scans and 40 guesses with the bonds half made, tried tops in 64 further arrangements of the spectators, and refined the lowest. DFT tried 4 of its lowest paths, and a lower one may exist. Moves between sites, of the spectators too, are taken to be faster than the step.", "known_errors": ["Against 15 barriers of small molecules on Ru, Rh, Ir and NiAl, derived from measurements (three are those of functionals that match molecular beams, one of them RPBE), the mean absolute error was 0.41 eV (46% of the mean size) in rev-vdW-DF2, 0.50 (55%) in r²SCAN+rVV10, 0.35 (39%) in optB88-vdW and 0.16 (18%) in RPBE. On average rev-vdW-DF2 put the 7 from the gas 0.56 eV (77%) too low, the 5 splittings on the surface 0.29 eV (31%) too low and the 3 recombinations 0.28 eV (22%) too high. In rev-vdW-DF2, 29 differences between them of over 0.2 eV (0.87 on average) were 58% off, and 86% had the right sign. So rev-vdW-DF2 missed our pass mark (0.2 eV and 25%, with differences under 50% off and 85% right in sign). RPBE met it. Trends between faces are barely tested. No measured case had a halogen, a precursor or a large ligand, or was on Mo or a silicide.", "In all 26 whole reactions that were checked against tabulated enthalpies (of metal halides, carbonyls and RuO₄), all four methods put the way from the gaseous precursor to the film too far uphill, by a mean 1.6 to 1.9 eV a molecule (47% to 57% of the mean size). Their spread doesn't show this error, and how it's shared among the steps is unknown.", "That check is of clean faces. Among spectators only two values were checked, water's binding among O on Ru and CO's barrier to burning among O on Rh (with 0.44 of a layer, against the measured 0.5), and the mean absolute error was 0.18 eV (20% of the mean size) in rev-vdW-DF2, 0.33 (37%) in r²SCAN+rVV10, 0.18 (21%) in optB88-vdW and 0.27 (30%) in RPBE. These are too few for a pass.", "A lower arrangement may exist. A fragment that is no step's reactant has seldom had such a start.", "Of 161 random states and tops on covered faces, a search twice as long from another seed found one lower by over 0.1 eV for 29 (18%), by 1.12 eV at most, and only a higher one for 25. It found one for 1 of the 2 that had none.", "In 14 random cases with no spin in the narrower cells, VASP's r²SCAN+rVV10 gave the saddles' heights over their two ends within 0.008 eV of this program's on average (1.0% of their mean size), and 0.04 eV at worst."], "outcome": "The top is a saddle that was converged on DFT's forces, with a negative curvature along its mode. DFT relaxations from its two sides gave the structures before and after it. Those could stop at 0.05 eV/Å, so either may be a shelf and no true minimum.", "top_above_the_reactants_eV": {"covered": {"rev-vdW-DF2": 0.79, "r²SCAN+rVV10": 0.51, "optB88-vdW": 0.83, "RPBE": 1.51, "range": "1.00 eV, 110% of their mean size (0.32 eV without RPBE)"}, "clean": {"rev-vdW-DF2": 0.88, "r²SCAN+rVV10": 0.95, "optB88-vdW": 0.98, "RPBE": 0.87}}, "top_above_the_free_molecule_eV": {"covered": {"rev-vdW-DF2": -0.4, "r²SCAN+rVV10": -0.73, "optB88-vdW": -0.71, "RPBE": 2.11, "range": "2.84 eV, 288% of their mean size (0.33 eV without RPBE)", "signs": "differ, but only by RPBE's"}, "clean": {"rev-vdW-DF2": -0.88, "r²SCAN+rVV10": -1.08, "optB88-vdW": -0.97, "RPBE": 1.69}}, "rise_of_the_top_from_the_clean_face_eV": {"rev-vdW-DF2": 0.47, "r²SCAN+rVV10": 0.35, "optB88-vdW": 0.26, "RPBE": 0.42, "range": "0.21 eV, 56% of their mean size (0.21 eV without RPBE)", "signs": "agree"}, "rates": {"about": "By transition-state theory, at kT/h over the highest in free energy of the top and the two sides, with no tunnelling, diffusion or count of equivalent paths. Where two fragments meet, a constant is per site, and is to be multiplied by both coverages. The adsorbate's atoms vibrate harmonically on a rigid slab, with imaginary modes and those under 50 cm⁻¹ raised to that, which understates the entropy of what is loosely bound. They leave out the layer's own vibrations and the entropy of its arrangements. The products apart have no energy here, so no rise to them is counted.", "°C": [200, 300, 400], "forward": {"rev-vdW-DF2_zero_point_change_to_the_top_eV": -0.18, "rev-vdW-DF2_prefactor_over_the_top_at_300_°C_per_s": "4.3e+11", "log10_rate_constant_per_s": {"rev-vdW-DF2": [5.1, 6.3, 7.1], "r²SCAN+rVV10": [8.1, 8.8, 9.2], "optB88-vdW": [4.7, 6.0, 6.8], "RPBE": [-2.5, 0.0, 1.8], "range": [10.6, 8.8, 7.4], "range_without_RPBE": [3.4, 2.8, 2.4]}}, "from_the_gas": {"about": "Of an ideal gas that is trapped at every collision, and then either leaves or takes this step, on 15 sites a nm². It assumes a free way to where the path begins, which may be a ready hole in the layer, so the real chance may be orders of magnitude lower.", "collisions_per_site_and_s_at_10_Pa": [4400.0, 4000.0, 3700.0], "log10_chance_per_collision_if_the_way_in_is_free": {"rev-vdW-DF2": [-1.3, -2.2, -2.7], "r²SCAN+rVV10": [0.0, -0.1, -0.5], "optB88-vdW": [0.0, -0.1, -0.5], "RPBE": [-28.1, -24.3, -21.6], "range": [28.1, 24.2, 21.1], "range_without_RPBE": [1.3, 2.1, 2.2]}}}, "in_rev-vdW-DF2": {"apart": {"Ni(iPr-dad)2*": "no bond to the slab"}, "along_the_path": {"before": {"eV_against_the_top_on_the_structures_mesh": -0.76, "parting_C6–H7_Å": 1.12, "bonded": "no bond to the slab"}, "top": {"eV_against_the_top_on_the_structures_mesh": 0.0, "parting_C6–H7_Å": 1.88, "bonded": "H to 1 Ni; C to 1 Al"}, "after": {"eV_against_the_top_on_the_structures_mesh": -0.04, "parting_C6–H7_Å": 2.29, "bonded": "H to 1 Al and 1 Ni; C to 1 Al"}}, "at_the_top": {"bonds_to_the_slab_Å": {"H7–Ni(s)": [1.56], "C13–Al(s)": [2.33]}, "own_bonds_Å": {"C2–C6": 1.5, "C6–C8": 1.5, "Ni1–N12": 1.9, "C6–N12": 1.33, "N12–C13": 1.41, "C13–C15": 1.43, "Ni1–N17": 1.93, "C15–N17": 1.31, "N17–C18": 1.47, "C18–C20": 1.53, "C18–C24": 1.53, "C28–C32": 1.53, "C32–C34": 1.53, "Ni1–N38": 1.91, "C32–N38": 1.47, "N38–C39": 1.33, "C39–C41": 1.41, "Ni1–N43": 1.89, "C41–N43": 1.33, "N43–C44": 1.48, "C44–C46": 1.53, "C44–C50": 1.53}, "bader_charge_e": -0.39, "bader_charges_e": {"Ni1": 0.86, "C2": 0.01, "C6": 0.51, "C8": -0.01, "N12": -1.11, "C13": 0.01, "C15": 0.54, "N17": -1.11, "C18": 0.35, "C20": 0.02, "C24": 0.0, "C28": 0.02, "C32": 0.36, "C34": 0.03, "N38": -1.06, "C39": 0.49, "C41": 0.47, "N43": -1.05, "C44": 0.34, "C46": 0.01, "C50": 0.02}, "work_function_eV": {"the_layer_alone": 4.12, "with_it": 3.35}, "moment_of_the_cell_μB": 0.62, "wavenumbers_cm-1": "256i 25 33 42 48 57 63 67 73 81 85 96 108 116 136 145 155 158 173 189 195 214 224 234 243 247 253 257 265 276 278 288 296 314 320 329 362 378 393 400 411 419 454 462 487 506 509 522 558 569 573 597 610 665 690 729 752 805 823 838 852 858 861 898 900 903 912 923 924 925 939 942 952 996 1010 1027 1057 1061 1089 1098 1101 1114 1115 1133 1136 1147 1152 1156 1224 1231 1262 1273 1286 1295 1301 1312 1321 1338 1339 1341 1342 1346 1352 1359 1361 1363 1365 1378 1402 1410 1419 1424 1425 1427 1430 1430 1435 1437 1441 1442 1447 1449 1455 1459 1464 1493 1524 1544 2877 2886 2894 2902 2919 2928 2929 2936 2938 2941 2943 2954 2962 2980 2994 2996 2998 3002 3003 3004 3010 3011 3012 3016 3016 3022 3030 3034 3045 3063 3082", "to_the_nearest_spectators_Å": ["H53–H(l) 2.17"], "structure_Å": "Ni1 0.00 0.00 3.95; C2 2.13 2.32 3.33; H3 2.42 2.60 4.36; H4 1.04 2.43 3.24; H5 2.63 3.03 2.65; C6 2.56 0.92 2.99; H7 2.51 1.01 1.11; C8 4.05 0.69 3.01; H9 4.39 0.60 4.06; H10 4.58 1.54 2.56; H11 4.37 -0.22 2.48; N12 1.67 -0.07 3.04; C13 1.95 -1.34 2.52; H14 2.99 -1.70 2.51; C15 0.94 -2.30 2.87; H16 1.08 -3.35 2.61; N17 -0.13 -1.86 3.49; C18 -1.22 -2.77 3.89; H19 -2.11 -2.41 3.35; C20 -1.45 -2.63 5.39; H21 -0.60 -3.04 5.95; H22 -2.35 -3.19 5.69; H23 -1.58 -1.58 5.68; C24 -1.00 -4.24 3.53; H25 -0.84 -4.40 2.45; H26 -0.14 -4.66 4.07; H27 -1.89 -4.82 3.82; C28 2.16 1.47 7.41; H29 3.21 1.31 7.73; H30 2.05 2.52 7.12; H31 1.53 1.29 8.29; C32 1.83 0.52 6.26; H33 2.59 0.67 5.47; C34 1.92 -0.95 6.69; H35 2.92 -1.17 7.09; H36 1.17 -1.16 7.48; H37 1.72 -1.61 5.84; N38 0.53 0.76 5.62; C39 -0.45 1.38 6.26; H40 -0.33 1.83 7.25; C41 -1.68 1.37 5.58; H42 -2.58 1.83 6.00; N43 -1.67 0.77 4.40; C44 -2.95 0.69 3.66; H45 -2.73 0.10 2.75; C46 -3.42 2.07 3.23; H47 -2.67 2.58 2.61; H48 -3.64 2.70 4.11; H49 -4.34 1.99 2.63; C50 -4.04 -0.04 4.45; H51 -4.91 -0.20 3.79; H52 -4.38 0.56 5.31; H53 -3.69 -1.01 4.82; Ni(s) 1.92 1.17 -0.32; Al(s) 1.84 -1.29 0.19; H(l) -4.53 -2.85 4.04"}}, "notes": ["Ni(iPr-dad)2* is bound differently on the clean face (Ni to 2 Al and 1 Ni; N to 1 Al (×2); C to 1 Ni), so the two faces' values are of unlike states.", "In RPBE the reactant lies above the free molecule at this structure, so barriers and rates from that state mean little there."], "doubts": ["The barrier to getting through the layer from the gas has no estimate here, and may be what limits this step."], "run_times": ["a search for a fragment's layers with the learned potential PET-MAD (268 atoms): 5,467 s on 16 vCPUs (AMD EPYC).", "anneals by molecular dynamics, and relaxations with a learned potential, and not DFT (138 atoms): 90 s on one shared H100.", "relaxations with a learned potential, and not DFT (138 atoms): 2 s on one shared H100.", "rev-vdW-DF2 relaxation of a slab in our DFT code, 5 runs (138 atoms): 344 to 746 s each on 16 vCPUs (AMD EPYC).", "rev-vdW-DF2 single point on a slab in our DFT code, with a search for lower electronic states, 3 runs (138 to 191 atoms): 65 to 862 s each on 16 vCPUs (AMD EPYC, Intel Xeon).", "a search for a fragment's poses with the learned potential PET-MAD (165 atoms): 1,870 s on 16 vCPUs (AMD EPYC).", "a search for a step's saddles with the learned potential PET-MAD, 2 runs (165 to 191 atoms): 3,016 to 3,337 s each on 16 vCPUs (AMD EPYC, Intel Xeon).", "a search for a fragment's poses among spectators with the learned potential PET-MAD (191 atoms): 1,031 s on 16 vCPUs (Intel Xeon).", "rev-vdW-DF2 search for a saddle and its ends in our DFT code, with the learned potential PET-MAD choosing the steps (191 atoms): 3,014 s on 16 vCPUs (AMD EPYC).", "r²SCAN+rVV10 single point on a slab in our DFT code, with a search for lower electronic states (138 atoms): 441 s on 16 vCPUs (AMD EPYC).", "optB88-vdW single point on a slab in our DFT code, with a search for lower electronic states (138 atoms): 131 s on 16 vCPUs (AMD EPYC).", "RPBE single point on a slab in our DFT code, with a search for lower electronic states (138 atoms): 100 s on 16 vCPUs (AMD EPYC).", "r²SCAN+rVV10 single point on a slab in our DFT code, with a search for lower electronic states (191 atoms): 449 s on 32 vCPUs (AMD EPYC).", "optB88-vdW single point on a slab in our DFT code, with a search for lower electronic states (191 atoms): 421 s on 32 vCPUs (AMD EPYC).", "RPBE single point on a slab in our DFT code, with a search for lower electronic states (191 atoms): 587 s on 32 vCPUs (Intel Xeon).", "rev-vdW-DF2 force constants of an adsorbate by finite differences in our DFT code, 9 runs (191 atoms): 934 to 3,926 s each on 16 vCPUs (AMD EPYC, Intel Xeon)."]}